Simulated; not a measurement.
{"formula": "Ru6ZnP4", "space_group": "P-6m2", "property": "optical response and colour of a metal", "method": {"name": "r²SCAN", "program": "dft", "known_error": "In our tests on 21 metals, its reflectance near 633 nm missed the measured one by 4 percentage points in the median, but by 19 to 28 in copper, TiN and AuAl₂, and in an earlier test by 38 in VN."}, "notes": ["The spectrum is that of independent particles, without local fields or spin–orbit coupling. The free electrons' damping isn't calculated, but taken as 0.1 eV. The transitions between bands are smeared by 0.1 eV, and their lifetimes, which would smooth peaks and dips, are left out.", "A reflectance is a flat surface's at normal incidence, and the colour is that of its mirror reflection in daylight. They and ε are means over polarisations. The film is free-standing and has that mean ε, and the sunlight is AM1.5G. The sphere is far smaller than the wavelength, and a value for a range is a mean over photon energy.", "The lowest plasmon is taken as the first energy at which ε₁ rises through zero with an ε₂ under 2, or under 5 if that zero is sharp. The strongest peak of energy loss can lie far higher. Over 8 eV ε₁ often grazes zero, so the plasmon can be many eV wide, and another zero could have counted. Its energy hasn't been tested against measurement."], "values": {"unscreened_plasma_energy_of_free_electrons_eV": 2.98, "least_unscreened_plasma_energy_over_polarisations_eV": 2.43, "polarisation_of_plasmon_and_onset": "along c", "lowest_plasmon_eV": 22.53, "interband_onset_eV": null, "reflectance_percent": {"450 nm": 47, "550 nm": 53, "633 nm": 55, "650 nm": 54}, "permittivity_at_633_nm": {"ε1": 5.9, "ε2": 26}, "interband_ε2": {"0.5 eV": 49, "0.75 eV": 42, "1 eV": 35, "1.25 eV": 34, "1.5 eV": 29, "2 eV": 26, "3 eV": 16, "5 eV": 13}, "colour_CIELAB": {"L*": 78, "a*": 0, "b*": 5, "C*": 5}, "sunlight_absorbed_by_an_opaque_piece_percent": 45, "daylight_through_a_10_nm_film_percent": 20, "width_of_hyperbolic_range_eV": 0.0, "absorption_of_a_small_sphere_in_water_um2_per_um3": {"400 to 700 nm": 12, "700 to 1350 nm": 4.3}, "mean_interband_ε2_from_800_to_2500_nm": 37}, "structure": {"cell": {"a": 7.007, "c": 3.476}, "sites": [["Ru", "3j", 0.5379, 0.4621, 0], ["Ru", "3k", 0.1908, 0.8092, 0.5], ["Zn", "1a", 0, 0, 0], ["P", "1c", "1/3", "2/3", 0], ["P", "3k", 0.8132, 0.1868, 0.5]], "relaxed_in": "r²SCAN", "starting_structure": "a calculated one from the Alexandria database"}, "ground_state": {"method": "r²SCAN", "program": "dft", "energy_above_hull_meV_per_atom": 46, "magnetic_order": "none"}, "notes_on_the_results": {"notes": ["The free electrons' plasma energy is 2.98 eV (2.4 across c and 3.9 along c). The plasmon is given for light polarised along c, where the crystal conducts best. That polarisation's ε₁ first rises through zero at 0.82 eV, but with an ε₂ of 27 that is too damped to count as a plasmon. The lowest zero that is sharp, or has little loss, is the plasmon at 22.53 eV.", "For light polarised along c, the ε₂ of the transitions between bands is already over 1 at 0.3 eV, the lowest energy that is looked at, so no onset is given. A clear window, in which it stays under 1 just above the plasmon, is looked for only where the plasmon lies under 5 eV.", "At 633 nm, depending on the polarisation, it reflects 57% across c and 51% along c, a contrast of 6 points.", "The absorption of a small sphere of it in water has no strong, clear peak between 0.5 and 5 eV, but rises to 38 μm² per μm³ by 5 eV. The sphere's plasmon needs ε₁ near −3.5 and a small ε₂.", "From 4.47 eV to 5.15 eV, ε₁ is negative for one polarisation and positive for another, and that is the widest of several such stretches. But to count as hyperbolic it has to be larger in size than ε₂ in both, and no such range is 0.05 eV wide. Within that stretch it comes nearest at 5.08 eV, where ε is −1.1 + 12i across c and 1.6 + 17i along c."]}, "run_times": {"this_property": ["r²SCAN single point with independent-particle optics (11 atoms, 468 k-points, 143 bands, k·p interpolation between the k-points): 99 s on 4 vCPUs (AMD EPYC)."]}}